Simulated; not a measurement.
{"formula": "La21Mn8C12Bi7", "space_group": "Fm-3m", "property": "orbital make-up of the electronic states", "method": {"name": "r²SCAN, with Löwdin's projections of the states", "program": "our DFT code", "known_error": "In our tests on 61 crystals, our DFT code and VASP agreed within 0.05 eV on a centre and 1 point on a share nine times in ten, but another choice of orbitals often changes a share by 10 to 60% of itself, and typically moves a centre by 0.1 eV, or by 0.3 for an early metal's d and 0.7 for a metal's p."}, "notes": ["Our DFT code projects the states on free atoms' orbitals, made orthogonal by Löwdin's method, and our own script averages over energy, so counts and shares are approximate.", "A shell's centre is the mean energy of the middle 80% of its filled states, over all its element's atoms, and its marks are the means around their 10% and 90% points. Its count includes its share of the bonds, so a formally empty shell has one too.", "Energies are from the Fermi level, and states are counted down to −12 eV, or −17 for La 5d, C 2p, Bi 6s and Bi 6p. A shell may have gaps between its marks, so its centre is a mean and needn't be a level. Weight in a distant band can pull a mark far out, and the centre too.", "Densities of states are of both spins, and are converged to about 5%, except beside narrow peaks and in dips. Those at the Fermi level are averaged over about 0.1 eV, so beside a steep edge they take in its tail.", "The rest of the states lies in shells that aren't named, such as most elements' outer s, or in no orbital, as between the atoms. Most metals' empty p shells aren't projected on, so their neighbours' counts and shares take in part of that weight.", "The d shell of La is wide enough to take in part of the neighbours' states, so its weight in the filled states and at the Fermi level can be too high.", "The f shell of La is empty in the free atom, so its count is mixed in from other states, and its weight in the filled states and at the Fermi level depends much on the projection.", "These states are calculated without spin–orbit coupling, which would split Bi 6p.", "The remaining notes are on the crystal's structure and ground state.", "r²SCAN can give a metal moments that are too large, or that the real one lacks, and can choose the wrong order."], "caution": "The crystal's structure or ground state is in some doubt; see the notes after the results.", "structure": {"cell": {"a": 16.755}, "sites": [["La", "4a", 0, 0, 0], ["La", "32f", 0.1383, 0.1383, 0.1383], ["La", "48i", 0.5, 0.1713, 0.1713], ["Mn", "32f", 0.306, 0.306, 0.306], ["C", "48g", 0.1046, 0.25, 0.25], ["Bi", "4b", 0.5, 0.5, 0.5], ["Bi", "24e", 0.2066, 0, 0]], "relaxed_in": "r²SCAN", "starting_structure": "a measured one from the Crystallography Open Database"}, "values": {"filled_shells": {"La 5d": {"electrons_per_atom": 2.0, "centre_eV": null, "lower_mark_eV": null, "upper_mark_eV": -0.4}, "La 4f": {"electrons_per_atom": 0.2, "centre_eV": -1.84, "lower_mark_eV": -5.5, "upper_mark_eV": -0.3}, "Mn 3d": {"electrons_per_atom": 5.6, "centre_eV": -2.7, "lower_mark_eV": -4.7, "upper_mark_eV": -0.7}, "C 2p": {"electrons_per_atom": 3.3, "centre_eV": -2.72, "lower_mark_eV": -4.3, "upper_mark_eV": -1.1}, "Bi 6s": {"electrons_per_atom": 1.6, "centre_eV": -10.75, "lower_mark_eV": -11.0, "upper_mark_eV": -10.1}, "Bi 6p": {"electrons_per_atom": 3.8, "centre_eV": -2.22, "lower_mark_eV": -3.2, "upper_mark_eV": -1.4}}, "states_at_the_fermi_level_per_eV_per_atom": 0.35, "mean_states_per_eV_per_atom_in_ranges_from_the_fermi_level": {"−1.5 to 0 eV": 0.56, "−0.3 to 0 eV": 0.48, "0 to 0.3 eV": 0.54, "0 to 1.5 eV": 0.88}, "shares_at_the_fermi_level_percent": {"La 5d": 55, "Mn 3d": 22, "C 2p": 7, "La 4f": 5, "Bi 6p": 2, "the rest": 9}, "states_at_the_fermi_level_per_eV_per_atom_of_its_element": {"La 5d": 0.44, "La 4f": 0.044, "Mn 3d": 0.46, "C 2p": 0.1, "Bi 6s": 0.002, "Bi 6p": 0.039}}, "ground_state": {"method": "r²SCAN", "program": "our DFT code", "energy_above_hull_meV_per_atom": 0, "magnetic_order": "antiferromagnetic"}, "notes_on_the_results": {"notes": ["Part of La 5d lies far down, among the s bands, which pull its lower mark down to −7.5 eV, and can pull its centre too, which comes out at −2.21 eV, so neither is given as a value.", "Within 1.5 eV of the Fermi level the density of states, per eV and atom and averaged over about 0.1 eV, is highest (1.98) at +1.30 eV. Within 1.5 eV of the Fermi level it is lowest (0.30) at −1.05 eV.", "The remaining notes are on the crystal's structure and ground state.", "In its magnetic order, a distortion shifts atoms by up to 0.09 Å, which is averaged out in the structure that is given."]}, "run_times": {"this_property": ["Our DFT code, r²SCAN single point with density of states (48 atoms, 4×4×4 k-mesh, 7×7×7 k-mesh for the density of states, spin-polarised): 30 min on 16 vCPUs (AMD EPYC)."]}}